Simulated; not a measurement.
{"formula": "AgIn5Te4Se4", "space_group": "P-42m", "property": "piezoelectric response", "method": {"name": "r²SCAN+rVV10, from the Berry phases and stresses of strained cells, the Born charges and the vibrations at Γ, at 0 K, with the response to a field in r²SCAN", "program": "dft", "known_error": "In our tests of r²SCAN on three crystals like wurtzite, d₃₃ was 2 to 20% from the measured one, and a soft crystal's coefficients, or those whose electrons' and atoms' parts largely cancel, can be much further off."}, "notes": ["The coefficients are the independent ones of one domain, in Voigt's notation, with x along a and y in the plane of a and b. e is for a held strain, and d for a free crystal. Both change sign in the inverted crystal.", "The values leave out spin–orbit coupling.", "The remaining notes are on the crystal's structure and ground state.", "r²SCAN+rVV10 puts Cu's and Ag's filled d levels too high, so such a compound's gap is typically 0.6 to 1.1 eV too narrow, and can close."], "caution": "Some of these results are doubtful; see the notes after them.", "values": {"largest_longitudinal_e_C_per_m2": 0.2, "largest_longitudinal_d_pC_per_N": 5.1, "largest_shear_d_pC_per_N": 9.5, "size_of_hydrostatic_d_pC_per_N": 0.0, "largest_longitudinal_g_mV_m_per_N": 46.2, "largest_thickness_coupling_k2_percent": 0.6, "largest_shear_thickness_coupling_k2_percent": 1.5, "largest_clamped_film_e31f_C_per_m2": 0.18, "largest_harvesting_figure_GPa": 0.3, "e_C_per_m2": {"e14": 0.18, "e36": 0.17}, "d_pC_per_N": {"d14": 9.5, "d36": 7.3}, "elastic_constants_GPa": {"C11": 45.6, "C12": 29.0, "C13": 24.0, "C33": 37.7, "C44": 18.5, "C66": 23.7}}, "structure": {"cell": {"a": 6.08, "c": 11.983}, "sites": [["Ag", "1a", 0, 0, 0], ["In", "1b", 0.5, 0.5, 0.5], ["In", "4m", 0, 0.5, 0.2634], ["Te", "4n", 0.2735, 0.2735, 0.1215], ["Se", "4n", 0.2318, 0.2318, 0.6023]], "relaxed_in": "r²SCAN+rVV10", "starting_structure": "a calculated one, made by putting other elements into a structure from the Materials Project or the Crystallography Open Database and relaxing it with the learned potential PET-OMat"}, "ground_state": {"method": "r²SCAN+rVV10", "program": "dft", "energy_above_hull_meV_per_atom": 11, "magnetic_order": "none"}, "notes_on_the_results": {"notes": ["The longitudinal e is largest in size along (x, y, z) = (0.58, 0.58, 0.58), at +0.20 C/m². Of that, −0.59 comes from the electrons with the atoms held, and +0.79 from the atoms' shifts.", "A plate's most nearly longitudinal thickness vibration has a coupling k² of up to 0.6%, with the plate's normal along (x, y, z) = (0.55, 0.55, 0.63). Along it, the static permittivity with the cell held is 12.1, and the stiffness against stretching is 57 GPa. A shear thickness vibration's k² is up to 1.5%, with the normal along the lattice's [110]. Its motion is along (x, y, z) = (0.00, 0.00, 1.00), with an e of 0.18 C/m² in size and a stiffness at zero field of 18.5 GPa. The static permittivity along that normal is 12.7.", "In a film that its substrate holds in the plane, the transverse coefficient e₃₁,f, which is the charge on its faces for a stretch in the plane, is up to 0.18 C/m² in size, with the film's normal along a. With that normal, e₃₁,f is −0.18 C/m² for a stretch along (x, y, z) = (0.00, 0.71, −0.71), against +0.18 for one across that. Of the −0.18, +0.53 comes from the electrons with the atoms held, and −0.71 from the atoms' shifts. The harvesting figure e₃₁,f²/ε is up to 0.30 GPa, with the normal along c, where e₃₁,f is 0.17 C/m² in size and the film's relative permittivity is 11.3.", "In size, the largest longitudinal d is 5.1 pC/N, along (x, y, z) = (0.58, 0.58, 0.58). The largest voltage coefficient g of a plate with electrodes on its faces, which is d over the free crystal's permittivity, both along its normal, is 46.2 mV m/N, along (x, y, z) = (0.57, 0.57, 0.59). The largest shear coefficient of any cut is 9.5 pC/N in size, with the field along a, and the shear in the plane normal to the field. The crystal isn't polar, so an equal pressure on all sides gives no polarisation.", "The electrons' and the atoms' parts largely cancel, so e and the figures that follow from it are rough."]}, "run_times": {"this_property": ["r²SCAN+rVV10 finite-difference Γ-point phonons with their ground state (14 atoms, 100 k-points): 3.3 min on 16 vCPUs (AMD EPYC).", "r²SCAN DFPT permittivity and Born charges with their ground state (14 atoms, 100 k-points, further k-points of its own for the field's response): 1.8 min on 16 vCPUs (AMD EPYC).", "r²SCAN+rVV10 single point with Berry-phase polarisation, 5 runs (14 atoms, 256 k-points): 23 to 47 s each on 16 vCPUs (AMD EPYC), summing to 2.9 min.", "Together these used 2.1 vCPU-hours."]}}